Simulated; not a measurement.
{"series": "Mean threshold displacement energies of W", "what_changes": "the crystal", "about": "These values are gathered from the members' own records, and the series may have further members that aren't given here. A pair of members is compared in the methods that have both. The methods disagree on it if two put it in opposite orders, each by more than any stated margin, and it's otherwise too close to tell if one is within that margin. Signs are counted likewise. A percentage is null where the mean size is within the margin. Agreement between methods doesn't show that they're right.", "quantities": [{"quantity": "the mean over random directions of the threshold for any lasting damage, in eV", "methods_and_checks": ["Molecular dynamics in r²SCAN, in VASP, from rest, in cells of about 140 to 200 atoms. The damage may be among any of the crystal's elements, and not only the struck one. In crystals of this sort these thresholds haven't been checked against measurements. In oxides, the same method's least thresholds for O came out 60% and 72% under two measured ones."], "members": [{"member": "W, bonded to 6 S, in WS2 (2H structure)", "note": "It's the mean of only 6 directions, with a standard error of 21%.", "r²SCAN": 25.9}, {"member": "W, bonded to 6 Se, in WSe2 (2H structure)", "note": "It's the mean of only 6 directions, with a standard error of 10%. In 1 of its 6 directions, the kick empties a site of another element, and none of W.", "r²SCAN": 35.0}]}, {"quantity": "the mean over random directions of the threshold for a vacancy and an interstitial, in eV", "methods_and_checks": ["Molecular dynamics in r²SCAN, in VASP, from rest, in cells of about 140 to 200 atoms. The damage may be among any of the crystal's elements, and not only the struck one. In crystals of this sort these thresholds haven't been checked against measurements. In oxides, the same method's least thresholds for O came out 60% and 72% under two measured ones."], "members": [{"member": "W, bonded to 6 S, in WS2 (2H structure)", "note": "It's the mean of only 6 directions, with a standard error of 21%.", "r²SCAN": 25.9}, {"member": "W, bonded to 6 Se, in WSe2 (2H structure)", "note": "It's the mean of only 6 directions, with a standard error of 11%. In 2 of its 6 directions, the kick empties a site of another element, and none of W.", "r²SCAN": 40.3}]}]}